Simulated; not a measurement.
{"formula": "Mn3NiP2", "space_group": "Pmc2_1", "property": "electric field gradients and quadrupole couplings", "method": {"name": "r²SCAN", "program": "our DFT code", "known_error": "In our tests on 74 crystals, none a known magnet or with a U, 83 quadrupole couplings lay typically 10% from the measured ones, but small ones can be far off, and in four salts with nearly degenerate d orbitals Fe's Mössbauer splittings were mostly 1.6 to 3 times too large."}, "notes": ["The gradients are for atoms at rest. Vzz is the tensor's principal value of largest size. A coupling is the size of eQVzz/h, for the isotope's tabulated quadrupole moment Q (Stone, IAEA, INDC(NDS)-0833, 2021). A site's number counts its element's sites in the structure's order.", "The gradient at Ni is less sure than the known error says. In our repeats of gradients over 0.3 × 10²¹ V/m² that passed our other checks, our DFT code's and VASP's sizes differed by over a quarter at 17 of 48 sites of Ni and 12 of 44 of Ir, against 4% of all others.", "The gradients are those of the magnetic state, whose order, uneven filling of the orbitals or slight distortion can give a site a gradient or an asymmetry that the structure's symmetry forbids. Where it makes a site's atoms differ, the largest is given. An NQR line leaves out the hyperfine field of that order, which would split it.", "The remaining notes are on the crystal's structure and ground state.", "r²SCAN can give a metal moments that are too large, or that the real one lacks, and can choose the wrong order.", "r²SCAN's large moments on Mn made several metals' volumes over 5% too large in our tests."], "caution": "Some of these results are doubtful; see the notes after them.", "structure": {"cell": {"a": 3.596, "b": 6.905, "c": 6.117}, "sites": [["Mn", "2a", 0, 0.0789, 0], ["Mn", "2a", 0, 0.3162, 0.3888], ["Mn", "2b", 0.5, 0.4186, 0.0549], ["Ni", "2b", 0.5, 0.1846, 0.6717], ["P", "2a", 0, 0.3715, 0.7666], ["P", "2b", 0.5, 0.1225, 0.2937]], "relaxed_in": "r²SCAN", "starting_structure": "a calculated one from the Materials Project"}, "values": {"sites": {"Mn1": {"Vzz_1e21_V_per_m2": -1.41, "asymmetry": 0.73, "Vzz_axis": "at 40° to its shortest bond (to P)", "isotope": "55Mn", "quadrupole_coupling_size_MHz": 11.3, "highest_NQR_line_MHz": 3.12}, "Mn2": {"Vzz_1e21_V_per_m2": -1.02, "asymmetry": 0.82, "Vzz_axis": "at 23° to its shortest bond (to P)", "isotope": "55Mn", "quadrupole_coupling_size_MHz": 8.1, "highest_NQR_line_MHz": 2.21}, "Mn3": {"Vzz_1e21_V_per_m2": -1.34, "asymmetry": 0.33, "Vzz_axis": "at 18° to its shortest bond (to P)", "isotope": "55Mn", "quadrupole_coupling_size_MHz": 10.7, "highest_NQR_line_MHz": 3.13}, "Ni": {"Vzz_1e21_V_per_m2": 0.19, "asymmetry": 0.35, "isotope": "61Ni", "quadrupole_coupling_size_MHz": 0.728, "highest_NQR_line_MHz": 0.371}, "P1": {"Vzz_1e21_V_per_m2": -2.34, "asymmetry": 0.38}, "P2": {"Vzz_1e21_V_per_m2": 2.65, "asymmetry": 0.3}}}, "ground_state": {"method": "r²SCAN", "program": "our DFT code", "energy_above_hull_meV_per_atom": 0, "magnetic_order": "ferrimagnetic"}, "notes_on_the_results": {"notes": ["By Löwdin's projections, Mn1's d orbitals hold 5.66 electrons, and dxy + dx²−y² − (dxz + dyz)/2 − dz² is −0.04, with z along the axis of Vzz; Mn2's d orbitals hold 5.93 electrons, and dxy + dx²−y² − (dxz + dyz)/2 − dz² is +0.02, with z along the axis of Vzz; Mn3's d orbitals hold 5.65 electrons, and dxy + dx²−y² − (dxz + dyz)/2 − dz² is −0.04, with z along the axis of Vzz. These counts move charge from anions to cations, so they compare only between sites with like neighbours, and to about 0.03 electron. A positive imbalance makes Vzz more positive, but uneven p orbitals, which aren't counted, often outweigh it.", "At Ni, P1 and P2, a coarser mesh of k-points may change the gradient by up to a quarter, or by 0.04 × 10²¹ V/m² where it is small.", "Where the asymmetry is near 1, Vzz's sign and axis say little."]}, "run_times": {"this_property": ["Our DFT code, r²SCAN single point with electric field gradients, 2 runs (12 atoms, spin-polarised): 54 s (588 k-points) and 99 s (1,232 k-points) on 16 vCPUs (AMD EPYC).", "Our DFT code, r²SCAN single point (12 atoms, 588 k-points, spin-polarised): 76 s on 16 vCPUs (AMD EPYC).", "Together these used 61 vCPU-minutes."]}}